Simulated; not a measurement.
{"formula": "CsNa3P4O12·4H2O", "space_group": "Imm2", "property": "lattice thermal conductivity", "of": {"temperature_K": 600}, "method": {"name": "the phonons' Boltzmann equation with three-phonon, four-phonon and isotope scattering, and wave-like tunnelling between branches, on forces from r²SCAN", "program": "The DFT code, phono3py 4.13 and FourPhonon 1.3, with our own scripts for the force constants", "known_error": "In our tests near 300 K, some in PBEsol, crystals that were too anharmonic for this method or had imaginary modes came out at 0.3 to 4 times the measured value."}, "notes": ["Wavevectors q are in the reciprocal axes of the conventional cell.", "The remaining notes are on the crystal's structure and ground state.", "The gap in r²SCAN is typically 20 to 30% too narrow, by our tests."], "caution": "Some of these results are doubtful; see the notes after them.", "values": {"conductivity_W_per_m_K": null}, "structure": {"cell": {"a": 7.765, "b": 14.376, "c": 6.949}, "sites": [["Cs", "2a", 0, 0, -0.0099], ["Na", "2b", 0, 0.5, 0.3217], ["Na", "4d", 0, 0.2795, 0.2729], ["H", "8e", 0.0993, 0.2444, 0.9038], ["H", "8e", 0.0989, 0.3598, 0.6557], ["P", "8e", 0.1952, 0.1018, 0.5039], ["O", "4c", 0.2016, 0, 0.4043], ["O", "4d", 0, 0.1066, 0.5802], ["O", "4d", 0, 0.2147, 0.9626], ["O", "4d", 0, 0.3696, 0.5718], ["O", "8e", 0.1962, 0.3953, 0.1789], ["O", "8e", 0.2215, 0.169, 0.3429]], "relaxed_in": "r²SCAN", "starting_structure": "a measured one from the Crystallography Open Database"}, "ground_state": {"method": "r²SCAN", "program": "dft", "energy_above_hull_meV_per_atom": 33, "magnetic_order": "none"}, "notes_on_the_results": {"notes": ["The conductivity isn't settled, since at 600 K the calculated widths of its phonons are on average 36.6% of their frequencies, counting none as over 100%, and we trust this perturbation theory only up to 8%. Without four-phonon scattering, whose calculated rates are unsure once they are so high, the mean width would be 9.4%. The fitted force constants give no imaginary phonon.", "The solution itself came to 1.72 W/(m K), as a mean over directions. That and the figures below may be far off, and count as no values. In our tests, crystals that were too anharmonic mostly came out at 0.4 to 0.9 times their measured conductivities, but CuI at 4 times. The force constants were fitted to the forces in 70 randomly displaced supercells, with Born charges found by perturbation theory with r²SCAN.", "By direction, the solution came to 2.65 W/(m K) along a, 1.07 along b and 1.46 along c.", "The heat capacity is 2.68 MJ/(m³ K). In displacements as large as classical thermal motion's, the cubic forces are 24% of the harmonic ones. The strongest bonds set that figure, which says little of a loosely held atom. Over all the modes, most of which carry little heat, the phonons' widths are on average 36.6% of their frequencies, and would be 9.4% without four-phonon scattering. Four-phonon collisions make 41% of the scattering of those that carry the heat.", "Half of the heat is carried by phonons below 57 cm⁻¹, and nine tenths below 297, in a spectrum that reaches 3663 and whose widest gap runs from 1710 to 3546. Half is carried by free paths of over 1.4 nm, in modes that hold 0.82% of the heat capacity. Half is carried by phonons that are faster than 1.9 km/s, and half by those that live longer than 0.87 ps. These medians follow whichever modes still carry the heat, so more scattering can raise them. Those figures are of the mean over directions. In the worst one, half of the heat is carried by modes that hold 0.14% of the heat capacity, and the carriers' velocities have a median component that way of 1.9 km/s, and their lifetimes a median of 1.5 ps. In the best, those are 0.73%, 1.9 km/s and 0.53 ps.", "By frequency, in steps of 200 cm⁻¹ from zero, the shares of the heat are 89, 3, 1, 0, 1 and 4%, with 2% above 1200. By branch, counted from the lowest at each wavevector, the first 6 carry 13, 12, 11, 16, 15 and 5%, and the other 90 together 29%.", "These are the 8 modes with the largest shares of the heat on this mesh of 150 wavevectors, each with its number of equivalent wavevectors, its frequency, speed and lifetime, and their joint share: branch 4 at q = (0, 1/3, 0), ×2, 37 cm⁻¹, 4.2 km/s, 2.4 ps, 6.3%; branch 4 at q = (0, 0, 1/5), ×2, 39 cm⁻¹, 3.8 km/s, 1.3 ps, 3.7%; branch 5 at q = (1/5, 0, 1/5), ×4, 60 cm⁻¹, 3.6 km/s, 0.92 ps, 3.6%; branch 5 at q = (1/5, 1/3, 1/5), ×8, 64 cm⁻¹, 2.7 km/s, 0.88 ps, 3.4%; branch 2 at q = (1/5, 0, 0), ×2, 23 cm⁻¹, 2.5 km/s, 3.2 ps, 3.4%; branch 2 at q = (0, 1/3, 1/5), ×4, 33 cm⁻¹, 2.5 km/s, 1.5 ps, 2.8%; branch 1 at q = (1/5, 0, 0), ×2, 22 cm⁻¹, 2.5 km/s, 2.6 ps, 2.8%; branch 1 at q = (0, 1/3, 0), ×2, 17 cm⁻¹, 2.1 km/s, 4.2 ps, 2.7%. The modes nearest Γ also stand for the longer waves that the mesh misses, so their shares, and those of the lowest frequencies, depend on the mesh. The four-phonon rates are sampled at random, so the lifetime and share of a mode that is scattered mostly that way can be far off.", "It would be 8% higher without four-phonon scattering, the same with one isotope of each element, and the same by relaxation times. Tunnelling between modes gives 91% of it, or 1.6 W/(m K), which is left out of the shares of the heat above. In grains of 100 nm, whose walls scatter every phonon, it is 1.72 W/(m K), or 100% as much. That includes 1.6 W/(m K) of tunnelling, which was calculated again with the walls' scattering added to the modes' widths. Of the heat in those grains, tunnelling aside, half is carried below 58 cm⁻¹ and nine tenths below 305, and the lowest three branches carry 34%. With tunnelling, the conductivity within such a grain is 2.64 W/(m K) along a, 1.06 along b and 1.45 along c. Tunnelling isn't calculated again for the mean values without four-phonon scattering and with one isotope of each element, but is held at 1.6 W/(m K).", "By the fitted force constants, the lowest optical mode at Γ is 33 cm⁻¹, moving the atoms mostly along a, with 76% of its kinetic energy on Cs and 14% on O; and the lowest mode of the waves that double the cell, at q = (0, 1/2, 1/2), is 24 cm⁻¹, moving the atoms mostly along a, with 89% of its kinetic energy on Cs. Under 40 cm⁻¹ the fit can be off by tens of cm⁻¹, and can hide a weak instability. A mode can be low because its atoms are heavy, so these shares needn't show which atom is held most loosely.", "At 600 K its phonons are strongly damped. Heat then also shifts their frequencies, which is left out, and can change the value by a third or more. The widths and the four-phonon share may be too high, and the conductivity too low, since the crystal has stiff bonds, with phonons up to 3663 cm⁻¹, and where such bonds swing, as in a molecular ion, this method can overstate four-phonon scattering. Hydrogen's zero-point motion is large, and its effect on the force constants is left out. In our test, r²SCAN gave LiH 1.5 times its measured conductivity, and NaH 3 times a pressed pellet's.", "A separate calculation of its harmonic spectrum, by frozen waves, found no imaginary mode at its own wavevectors."]}, "run_times": {"this_property": ["Drawing of randomly displaced supercells: 4 s on 4 vCPUs (AMD EPYC).", "r²SCAN single point, 74 runs: from 7 s (128 atoms, 2 k-points) to 28 s (160 atoms, 4 k-points) on 16 vCPUs (AMD EPYC), summing to 17 min.", "r²SCAN DFPT permittivity and Born charges with their ground state (32 atoms, 32 k-points, further k-points of its own for the field's response): 18 s on 16 vCPUs (AMD EPYC).", "phono3py and FourPhonon, phonon Boltzmann transport with three-phonon scattering and randomly sampled four-phonon processes, after a fit of force constants to given forces (32 atoms, 150 three-phonon q-points): 14 min on 16 vCPUs (AMD EPYC).", "Together these used 8.3 vCPU-hours."]}}